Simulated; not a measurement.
{"formula": "CaBi2O4", "space_group": "C2/m", "property": "electronic permittivity and Born charges", "method": {"name": "HSE06 perturbation theory, with the ions held, on the structure from r²SCAN", "program": "dft", "known_error": "In our tests of HSE06 on 19 crystals without moments, the electronic permittivity was typically 2% from the measured one, and at worst 35% too low."}, "notes": ["Those differ slightly, which adds to the error of any difference between the runs, and can by itself fail a check.", "The indices and the reflectance, at normal incidence, hold well below the gap and above the vibrations, and the polarisability is by Clausius and Mossotti's relation. A single permittivity is a mean over directions, and the single index and the reflectance follow from the mean electronic permittivity. The principal indices are listed lowest first, and the birefringence is their spread.", "Tensors have x along a and y in the plane of a and b, and a Born tensor is that of the atom at its site's listed position, with a row for each direction of the field. An element's sites are numbered in the structure's order.", "The structure's stability wasn't tested in HSE06.", "The values leave out spin–orbit coupling."], "caution": "Some of these results are doubtful; see the notes after them.", "values": {"electronic_permittivity": 4.35, "refractive_index": 2.08, "principal_refractive_indices": [1.866, 2.161, 2.21], "birefringence": 0.344, "reflectance_below_the_gap": 0.124, "electronic_polarisability_Å3_per_formula_unit": 15.3, "electronic_permittivity_tensor": [[3.67, 0, -0.43], [0, 4.88, 0], [-0.43, 0, 4.48]], "born_charges_e": [{"site": "Ca", "mean": 2.45, "tensor": [[3.34, 0, 0.46], [0, 2.3, 0], [0.49, 0, 1.69]]}, {"site": "Bi", "mean": 3.81, "tensor": [[2.15, 0, -1.06], [0, 4.86, 0], [-0.93, 0, 4.42]]}, {"site": "O1", "mean": -2.6, "tensor": [[-1.78, 0, 0.38], [0, -3.48, 0], [0.83, 0, -2.55]]}, {"site": "O2", "mean": -2.43, "tensor": [[-2.03, 0, 0.45], [0, -2.54, 0], [-0.15, 0, -2.72]]}]}, "structure": {"cell": {"a": 11.241, "b": 3.519, "c": 6.653, "beta": 112.82}, "sites": [["Ca", "2a", 0, 0, 0], ["Bi", "4i", 0.2131, 0, 0.7294], ["O", "4i", 0.1831, 0, 0.3236], ["O", "4i", 0.368, 0, 0.0434]], "relaxed_in": "r²SCAN", "starting_structure": "a calculated one from the Alexandria database"}, "ground_state": {"method": "r²SCAN", "program": "dft", "energy_above_hull_meV_per_atom": 27, "magnetic_order": "none"}, "notes_on_the_results": {"notes": ["The field's k-mesh was a little too coarse. So HSE06's response is corrected by two thirds of the change that r²SCAN shows from that mesh to a converged one, since HSE06's electronic permittivity changed by about that share in our tests. Uncorrected, the mean electronic permittivity is 4.30.", "The remaining notes are on the crystal's structure and ground state.", "The crystal lies 27 meV per atom above another structure of this formula, one from the Materials Project in space group C2/c.", "Without spin–orbit coupling, a wide gap in r²SCAN of an oxide of Bi is typically within about 10% of the measured edge of absorption."]}, "run_times": {"this_property": ["HSE06 single point (7 atoms, 36 k-points): 10 s on 16 vCPUs (AMD EPYC).", "HSE06 DFPT permittivity and Born charges with their ground state (7 atoms, 36 k-points): 3.5 min on 16 vCPUs (AMD EPYC).", "r²SCAN DFPT permittivity and Born charges with their ground state (7 atoms, 36 k-points): 63 s on 4 vCPUs (AMD EPYC).", "r²SCAN DFPT permittivity and Born charges with their ground state (7 atoms, 120 k-points, further k-points of its own for the field's response): 14 s on 16 vCPUs (AMD EPYC).", "Together these used 66 vCPU-minutes."]}}